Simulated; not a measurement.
{"formula": "La2YHfP4", "space_group": "P2/m", "property": "electric field gradients and quadrupole couplings", "method": {"name": "r²SCAN", "program": "dft", "known_error": "In our tests on 74 crystals, 83 quadrupole couplings of various elements lay typically 10% from the measured ones, and within 25% four times in five, though small ones can be far off."}, "notes": ["The gradients are for atoms at rest. Vzz is the tensor's principal value of largest size. A coupling is the size of eQVzz/h, for the isotope's tabulated quadrupole moment Q (Stone, IAEA, INDC(NDS)-0833, 2021). A site's number counts its element's sites in the structure's order.", "Spin–orbit coupling is left out, which can move the gradients at and beside Hf. In our tests it moved some heavy elements' by next to nothing, and Bi's in Bi₂Se₃ by over half."], "caution": "Some of these results are doubtful; see the notes after them.", "structure": {"cell": {"a": 7, "b": 4.037, "c": 7.064, "beta": 109.12}, "sites": [["La", "1a", 0, 0, 0], ["La", "1e", 0.5, 0.5, 0], ["Y", "1f", 0, 0.5, 0.5], ["Hf", "1g", 0.5, 0, 0.5], ["P", "2m", 0.2538, 0, 0.7267], ["P", "2n", 0.2701, 0.5, 0.2795]], "relaxed_in": "r²SCAN", "starting_structure": "a calculated one from the Alexandria database"}, "values": {"sites": {"La1": {"Vzz_1e21_V_per_m2": -1.05, "asymmetry": 0.29, "Vzz_axis": "at 71° to its shortest bond (to P)", "isotope": "139La", "quadrupole_coupling_size_MHz": 5.22, "highest_NQR_line_MHz": 1.11}, "La2": {"Vzz_1e21_V_per_m2": -1.17, "asymmetry": 0.67, "Vzz_axis": "at 44° to its shortest bond (to P)", "isotope": "139La", "quadrupole_coupling_size_MHz": 5.85, "highest_NQR_line_MHz": 1.19}, "Y": {"Vzz_1e21_V_per_m2": 0.77, "asymmetry": 0.64}, "Hf": {"Vzz_1e21_V_per_m2": -3.95, "asymmetry": 0.46, "isotope": "177Hf", "quadrupole_coupling_size_MHz": 322, "highest_NQR_line_MHz": 67.4}, "P1": {"Vzz_1e21_V_per_m2": 1.18, "asymmetry": 0.08}, "P2": {"Vzz_1e21_V_per_m2": -1.32, "asymmetry": 0.36}}}, "ground_state": {"method": "r²SCAN", "program": "dft", "energy_above_hull_meV_per_atom": 30, "magnetic_order": "none"}, "notes_on_the_results": {"notes": ["At Y, Hf, P1 and P2, a coarser mesh of k-points may change the gradient by up to a quarter, or by 0.04 × 10²¹ V/m² where it is small."]}, "run_times": {"this_property": ["r²SCAN single point with electric field gradients, 2 runs (8 atoms): 16 s (960 k-points) and 29 s (2,000 k-points) on 16 vCPUs (AMD EPYC)."]}}